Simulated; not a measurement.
{"property": "capture of carriers at a defect's level", "host": "β-Ga₂O₃", "formula": "Ga2O3", "space_group": "C2/m", "defect": "S on a site of O next to Ti on a site of Ga", "symbol": "S_O–Ti_Ga", "level": "(+2/+1)", "lies_on": "site 1 of O's 3 kinds (3 Ga at a mean 1.91 Å in the crystal) and site 2 of Ga's 2 kinds (6 O at a mean 2.00 Å in the crystal)", "series": ["Capture at the levels of S_O–Ti_Ga in β-Ga₂O₃", "Capture at the (+2/+1) level of S_O in β-Ga₂O₃, alone and with a neighbouring defect", "Capture at the (+2/+1) level of Ti_Ga in β-Ga₂O₃, alone and with a neighbouring defect"], "method": "Every value is calculated by DFT, and not measured, in our plane-wave PAW DFT code. Each is under its method's name: the screened hybrid HSE06; DD-r²SCAN, which is r²SCAN with a share of 1/ε∞ = 0.265 of unscreened exact exchange; the middle-range hybrid HISS; or plain r²SCAN, whose gap is too narrow. The cell has 170 sites, on r²SCAN's lattice, with one mean-value k-point and smooth cutoffs centred on 510 eV (HSE06 and HISS) and 540 eV (DD-r²SCAN and r²SCAN). Each charge's start came from a search of many sites, shapes and spins in r²SCAN and HSE06, on an earlier build. HSE06 relaxed those starts. To find two states that a downhill path joins, one charge's structure is then given the other charge and relaxed. Each method relaxed both states at those spins, and followed each along the line through the minima, with closed shells kept unpolarised. Lower electronic states were searched for at both minima's structures, and not at the other points. The points take a looser SCF tolerance than the default, which moved a test's energy by under 0.2 meV. Where the carrier leaves its orbital on the defect, the difference of the two curves is extended as a straight line. Levels have Kumagai and Oba's correction (Phys. Rev. B 89, 195205), and count from that method's own band edges. The ions beyond the cell are added, as a second vibration that a point charge displaces, to the relaxation energies, Huang–Rhys factors, light, barriers and cross-sections. Cross-sections follow Alkauskas, Yan and Van de Walle (Phys. Rev. B 90, 075202), on each method's anharmonic curves. All take HSE06's electron–phonon coupling with the bands within 26 meV of the edge, uncorrected for the cell's charge, and a point charge's Sommerfeld factor at HSE06's harmonic mean mass. That analysis is by our own code. There is no spin–orbit coupling, dispersion term, vibrational entropy or narrowing of the gap by vibrations.", "lab_check": {"result": "This kind missed most of the marks that were set before it was compared with measurements. Only its levels passed. The figures are HSE06's, mostly for Si, Ge and GaN, and no gate oxide or silicon nitride was checked.", "levels": "Passed in HSE06 and DD-r²SCAN, and missed in the other two. 55 of 57 were found, and missed by 0.13 eV on average (10% of the gap), and by up to 0.67. DD-r²SCAN's missed by 0.13, HISS's by 0.18 and r²SCAN's by 0.28. Differences within a host missed by 0.14 eV, which is 90% of their mean size, though those over 0.2 eV had the right sign in 93% of pairs. The only three in oxides (Ga₂O₃ and ZnO) were all about 0.4 eV too shallow (34 to 71% of their depth). HSE06's gaps of GaN and AlN are 8% too narrow, and the other hybrids' 5 to 16% too wide. Oxides' gaps may be further off.", "relaxation_energies": "Missed. 20 were too large by 0.17 eV on average (53% of the measured mean), as an offset and not a factor, and the other hybrids' were larger still. In GaN about 0.07 eV of that comes from how the measured ones are defined. Changes within a host were good to 28%, and those over 0.1 eV had the right sign in 96% of pairs. Ten phonon energies were 37% too low, largely as they leave out the ions beyond the cell.", "light": "Missed. All 16 energies were too low, by 0.45 eV on average (17%; DD-r²SCAN's missed by 12% and HISS's by 11%) and by up to 1.3 in ZnO, though changes over 0.2 eV within a host all had the right sign. Ten widths in GaN were within 11% on average, but their order was unreliable.", "cross_sections": "Missed badly. 30 of 44 got a value. The 16 that release under three times their relaxation energy were off by a median factor of 10, and by up to 10⁵. The other 14 were off by a median factor of about 6,000, and by up to 10¹⁰ or more, nearly all too low, as were all 7 at attractive centres.", "barriers": "Missed. The cross-sections' own had a value for only 11, which missed by 0.02 eV on average, or as much as their size. Of the 16 classical barriers on the curves, 8 were under 0.1 eV, and the rest were 0.12 to 2.3 eV. So a high barrier or a small cross-section here doesn't show that the real capture is slow."}, "known_error": "A random sample, of 69 levels of 25 defects, was repeated in HSE06 in a cell about twice as large, at one k-point. In gaps over 2 eV the levels moved by 0.3% of the gap on average, the relaxation energies by 1.5% of their mean and the barriers by 5% of theirs. In narrower gaps those were 1.3%, 7% and 27%, the last mostly in a few cases. Cross-sections typically moved under twofold, but at worst by over 10⁵ (in Ge). By the later, fuller set of those repeats, about one in nine distances between the minima, and one in seven Huang–Rhys factors, moved by 10% or more. Searching 26 crossings in all coordinates changed their barriers by about 20% of their mean, and lowered 5 by over 0.1 eV. In a small cell, VASP's HSE06 repeated 172 sums of the two relaxation energies to 0.3% of their mean in the wider gaps, and to 0.5% in the narrower. In one more it ended in another electronic state, and was 55% higher. A barrier that rests on an extended curve is rough. Searching 61 defects again, with three times the random moves, found a lower state at 7 of their 183 stable charges (4%).", "definitions": "Q is the mass-weighted distance along the straight line from the higher charge's minimum (x = 0) to the lower's (x = 1). A charge's relaxation energy is its energy at the other's structure above its own minimum. Its phonon energy is from the cell's curvature along Q about that minimum, and its Huang–Rhys factor counts the phonons in its relaxation. A barrier on the curves is the least classical energy at which the two states meet, with the carrier at its band's edge. Tunnelling or a crossing off the line can make a real activation energy far lower, and a repulsive centre's field adds to it. Marcus's is (released − λ)²/4λ, for the mean relaxation energy λ, where the two are within twofold. A capture is inverted if it releases more than the final charge's relaxation energy. Light's energies are vertical ones, between the level and that band's edge. They're given where they lie in the gap and both charges keep the carrier on the defect, and don't show that it glows. A width is at half height, for a Gaussian. It takes one vibration along the line for all those in the cell, and so is narrower than they would give wherever soft and stiff ones both take part. A cross-section is for direct capture by many phonons alone, into one final structure, and is the coefficient over √(3kT/m), with the density-of-states mass. It leaves out capture through excited or hydrogen-like states, other vibrations, Auger capture and light, so a real one can be far larger. The carrier is taken to be in its band, though many oxides trap holes by themselves. A host's atom between the sites, with an empty site beside it, has sometimes just swung aside by about 1 Å, with its bonds whole. A small v is a vacancy.", "notes_with_values_in_HSE06_unless_they_name_another_method": ["In this host HSE06 traps a hole with no defect, about 0.24 eV from its band's edge. So a defect binds one only by as much as its level is deeper than that.", "Some of these results are doubtful; see the notes after them."], "band_gap_eV": {"HSE06": 4.21, "DD-r²SCAN": 5.54, "HISS": 5.39, "r²SCAN": 3.02}, "level_above_valence_band_eV": {"HSE06": 0.75, "DD-r²SCAN": 1.38, "HISS": 1.26, "r²SCAN": 0.06}, "distance_between_the_minima_u½Å": {"HSE06": 2.51, "DD-r²SCAN": 2.88, "HISS": 2.96, "r²SCAN": 2.2}, "longest_move_of_an_atom_Å": {"HSE06": 0.21, "DD-r²SCAN": 0.22, "HISS": 0.23, "r²SCAN": 0.15}, "part_of_each_relaxation_energy_from_ions_beyond_the_cell_eV": 0.3, "states": [{"charge": 2, "net_spin_μB": 1, "structure_in_HSE06": "One S lies 0.53 Å from a 3-fold site of O, with 2 Ga at 2.23 to 2.50 Å, 1 Ti at 2.41 Å and 3 O at 2.48 to 2.82 Å. One Ti lies on a 6-fold site of Ga, with 5 O at 1.87 to 2.09 Å and 1 S at 2.41 Å. Those two atoms are 2.41 Å apart.", "relaxation_is_a_rough_one_from_an_extended_curve_in": "r²SCAN", "relaxation_energy_eV": {"HSE06": 0.9, "DD-r²SCAN": 0.99, "HISS": 1.05, "r²SCAN": 0.71}, "phonon_energy_meV": {"HSE06": 30, "DD-r²SCAN": 27, "HISS": 27, "r²SCAN": 27}, "Huang_Rhys_factor": {"HSE06": 24.0, "DD-r²SCAN": 29.0, "HISS": 31.0, "r²SCAN": 19.0}}, {"charge": 1, "net_spin_μB": 0, "structure_in_HSE06": "One S lies 0.43 Å from a 3-fold site of O, with 2 Ga at 2.20 to 2.29 Å, 1 Ti at 2.35 Å and 3 O at 2.80 to 2.83 Å. One Ti lies on a 6-fold site of Ga, with 5 O at 1.88 to 2.08 Å and 1 S at 2.35 Å. Those two atoms are 2.35 Å apart.", "relaxation_energy_eV": {"HSE06": 1.26, "DD-r²SCAN": 1.1, "HISS": 1.15, "r²SCAN": 0.87}, "phonon_energy_meV": {"HSE06": 37, "DD-r²SCAN": 29, "HISS": 29, "r²SCAN": 32}, "Huang_Rhys_factor": {"HSE06": 30.0, "DD-r²SCAN": 32.0, "HISS": 33.0, "r²SCAN": 22.0}}], "electron_capture": {"reaction": "S_O–Ti_Ga(+2) + e⁻ → S_O–Ti_Ga(+1)", "centre": "attractive", "energy_released_eV": {"HSE06": 3.46, "DD-r²SCAN": 4.16, "HISS": 4.13, "r²SCAN": 2.96}, "Marcus's_barrier_eV": {"HSE06": 1.32, "DD-r²SCAN": 2.33, "HISS": 2.09, "r²SCAN": 1.49}, "emitted_light_eV": {"HSE06": 2.21, "DD-r²SCAN": 3.06, "HISS": 2.98, "r²SCAN": 2.1}, "its_width_at_0_K_eV": {"HSE06": 0.59, "DD-r²SCAN": 0.51, "HISS": 0.52, "r²SCAN": 0.49}, "absorbed_light_that_frees_the_carrier_eV": {"DD-r²SCAN": 5.15, "HISS": 5.18}, "doubts_on_the_cross_section": "An attractive centre often captures much faster through its hydrogen-like states.", "direct_multiphonon_cross_section_at_300_K_cm²": {"HSE06": 1.6e-22, "r²SCAN": 2.8e-24}, "in_HSE06": {"coupling_eV_per_u½Å": 0.012, "coupling_taken_at": "S_O–Ti_Ga(+1)", "Sommerfeld_factor_at_300_K": 15.0, "coefficient_at_300_K_cm³_per_s": 3.5e-15, "cross_section_cm²": {"150 K": 3.4e-24, "450 K": 4.4e-21}, "its_activation_energy_near_300_K_eV": 0.2}}, "hole_capture": {"reaction": "S_O–Ti_Ga(+1) + h⁺ → S_O–Ti_Ga(+2)", "centre": "repulsive", "energy_released_eV": {"HSE06": 0.75, "DD-r²SCAN": 1.38, "HISS": 1.26, "r²SCAN": 0.06}, "barrier_rests_on_an_extended_curve_in": "r²SCAN", "barrier_on_the_curves_eV": {"HSE06": 0.01, "DD-r²SCAN": 0.05, "HISS": 0.01}, "Marcus's_barrier_eV": {"HSE06": 0.03, "DD-r²SCAN": 0.03, "HISS": 0.01, "r²SCAN": 0.17}, "emitted_light_eV": {"DD-r²SCAN": 0.39, "HISS": 0.21}, "absorbed_light_that_frees_the_carrier_eV": {"HSE06": 2.0, "DD-r²SCAN": 2.48, "HISS": 2.41, "r²SCAN": 0.92}, "doubts_on_the_cross_section": "A point charge overstates the repulsion of so heavy or weakly screened a carrier.", "direct_multiphonon_cross_section_at_300_K_cm²": {"HSE06": 3.8e-20, "r²SCAN": 6.7e-23}, "in_HSE06": {"coupling_eV_per_u½Å": 0.01, "coupling_taken_at": "S_O–Ti_Ga(+2)", "Sommerfeld_factor_at_300_K": 1.4e-05, "coefficient_at_300_K_cm³_per_s": 2.3e-13, "cross_section_cm²": {"150 K": 1.4e-21, "450 K": 1.6e-19}, "its_activation_energy_near_300_K_eV": 0.1}}, "agreement_between_methods": {"the_level_lies": {"in the gap's lower half": "HSE06, DD-r²SCAN, HISS and r²SCAN"}, "the_lower_barrier_on_the_curves_is": {"the hole's": "HSE06, DD-r²SCAN, HISS and r²SCAN"}, "the_electron's_capture_is": {"inverted": "HSE06, DD-r²SCAN, HISS and r²SCAN"}, "the_hole's_capture_is": {"not inverted": "HSE06 and r²SCAN", "inverted": "DD-r²SCAN and HISS"}, "range_of_λ_among_the_hybrids_as_percent_of_its_mean": 5}, "atoms_in_HSE06": {"orbital_that_takes_the_carrier": "By Löwdin's projections at x = 0.5 and one k-point, which can make like atoms differ, it has 48% on S1 (mostly p) and 22% on O6 (mostly p), and 2% on the half of the atoms that is furthest from the defect.", "bonds_and_near_distances_that_change_most_Å_from_+2_to_+1": ["S1–O6 2.48 → 2.83", "Ga2–S1 2.501 → 2.289", "Ga4–O6 2.086 → 1.913", "Ga2–O5 2.092 → 2.192", "O6–Ga3 2.008 → 1.948", "S1–Ti1 2.407 → 2.351", "Ga3–O8 2.027 → 2.082"], "columns": "atom | place at x = 0, in Å from the defect's middle | move to x = 1, in Å | moments at x = 0 and 1, in μB | Bader charges likewise", "nearest_atoms": ["S1 | 0.45 0.80 -0.77 | -0.04 0.12 0.11 | 0.47 0.00 | -0.68 -1.01", "Ti1 | -0.45 -0.80 0.77 | 0.00 0.06 -0.02 | 0.01 0.00 | 2.38 2.38", "O1 | -2.24 -0.59 0.27 | -0.02 0.01 0.02 | 0.01 0.00 | -1.29 -1.29", "O2 | -0.55 -2.11 2.11 | 0.00 -0.01 -0.02 | 0.00 0.00 | -1.30 -1.32", "O3 | -0.09 -2.13 -0.50 | 0.01 0.03 -0.01 | 0.00 0.00 | -1.27 -1.28", "O4 | 1.52 -0.65 1.35 | 0.01 -0.02 0.00 | 0.01 0.00 | -1.33 -1.34", "O5 | -0.53 0.91 1.98 | 0.00 -0.03 0.07 | 0.03 0.00 | -1.34 -1.35", "Ga1 | -0.61 0.91 -2.73 | 0.04 0.02 0.11 | 0.01 0.00 | 1.88 1.85", "O6 | 2.34 -0.50 -1.71 | 0.16 -0.11 -0.09 | 0.28 0.00 | -1.18 -1.34", "Ga2 | -0.37 2.60 0.76 | -0.02 -0.01 -0.07 | 0.04 0.00 | 1.98 1.95", "O7 | 2.47 2.48 -1.80 | 0.03 -0.01 -0.01 | 0.01 0.00 | -1.33 -1.33", "Ga3 | 2.79 0.98 -2.99 | -0.01 -0.05 0.03 | 0.00 0.00 | 2.06 2.05", "Ga4 | 2.74 -2.12 -2.97 | 0.04 0.00 0.01 | 0.01 0.00 | 2.05 2.05", "O8 | 2.93 2.46 -4.37 | 0.00 0.00 0.01 | 0.00 0.00 | -1.34 -1.34"]}, "curves_in_HSE06": {"columns": "x | Q in u½Å | the cell's energy in eV above its own minimum, of S_O–Ti_Ga(+2) | of S_O–Ti_Ga(+1). Brackets mark a point that the curve leaves out, as one charge's electrons are changing their state there or before it, and a dash one that wasn't obtained.", "points": ["-1.83 | -4.58 | 2.506 | (6.053)", "-1.35 | -3.40 | 1.406 | (4.838)", "-0.91 | -2.28 | 0.615 | 3.375", "-0.46 | -1.16 | 0.152 | 2.019", "0.00 | 0.00 | 0.000 | 0.958", "0.25 | 0.63 | 0.041 | 0.544", "0.50 | 1.25 | 0.161 | 0.244", "0.75 | 1.88 | 0.352 | 0.062", "1.00 | 2.51 | 0.603 | 0.000", "1.38 | 3.46 | (1.074) | 0.147", "1.76 | 4.41 | (1.674) | 0.614", "2.13 | 5.34 | – | 1.419", "2.50 | 6.28 | – | 2.626"]}, "host_crystal": {"primitive_cell_Å": ["0.0000 3.0398 0.0000", "-1.3888 0.0000 5.6410", "6.1283 -1.5199 0.0022"], "supercell_matrix": [[-2, -2, -1], [-4, 1, 0], [1, -1, -2]], "nearest_image_Å": 12.6, "means_over_directions_in_r²SCAN": {"optical_permittivity": 3.78, "static_permittivity": 11.0, "mean_longitudinal_optical_phonon_meV": 80}, "masses_of_one_band_and_valley_in_HSE06": {"electron": {"density_of_states": 0.27, "harmonic_mean": 0.27}, "hole": {"density_of_states": 3.7, "harmonic_mean": 3.6}}}, "notes_on_the_results": {"notes_with_values_in_HSE06_unless_they_name_another_method": ["S_O–Ti_Ga(+2) is never the lowest charge (a negative U), by at least 0.55 eV: +3 and +1 are equal at 1.30 eV from the valence band's edge.", "In the search for starts this pair at +2 and +1 lay above its separated parts at every Fermi level, so there it isn't bound, and would last only while they can't move.", "In DD-r²SCAN and HISS an atom ended over 0.25 Å from its start, so the values are for another structure than HSE06's."]}, "run_times": ["HSE06 relaxation and search for lower electronic states in our DFT code, 3 runs (170 atoms): 24 to 32 s each on one H100.", "HSE06 in our DFT code: both charges' relaxations, the points of both curves, and the searches for lower electronic states (170 atoms): 269 s on one H100.", "HSE06 relaxation of the perfect supercell, and band edges in the primitive cell, in our DFT code (170 atoms): 19 s on one H200.", "HSE06 electron–phonon couplings with the band edges in our DFT code (170 atoms): 157 s on one H100.", "DD-r²SCAN in our DFT code: both charges' relaxations, the points of both curves, and the searches for lower electronic states (170 atoms): 270 s on one H100.", "DD-r²SCAN relaxation of the perfect supercell, and band edges in the primitive cell, in our DFT code (170 atoms): 17 s on one H200.", "HISS in our DFT code: both charges' relaxations, the points of both curves, and the searches for lower electronic states (170 atoms): 262 s on one H100.", "HISS relaxation of the perfect supercell, and band edges in the primitive cell, in our DFT code (170 atoms): 51 s on one H200.", "r²SCAN in our DFT code: both charges' relaxations, the points of both curves, and the searches for lower electronic states (170 atoms): 1,153 s on 32 vCPUs (AMD EPYC 9755).", "r²SCAN relaxation of the perfect supercell, and band edges in the primitive cell, in our DFT code (170 atoms): 20 s on 32 vCPUs (AMD EPYC)."]}